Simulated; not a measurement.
{"formula": "AgMnS2", "space_group": "C2/m", "property": "lattice thermal conductivity", "of": {"temperature_K": 300}, "method": {"name": "harmonic phonons by finite displacements in r²SCAN", "program": "Our DFT code for the forces and phonopy 4.13 for the interpolation, with our own scripts for the force constants and sums", "known_error": "In our tests of r²SCAN, 11 of 136 crystals with a measured structure had an imaginary mode, and in 7 crystals whose lowest mode was at 20i to 73i cm⁻¹, VASP's lay within 9 cm⁻¹ of it."}, "notes": ["The electrons are smeared by 0.15 eV, which weakens any anomaly that comes from the Fermi surface.", "The k-points can move a metal's low modes far: in our tests a denser mesh raised one by half in one metal, and made a large imaginary one real in another.", "Wavevectors q are in the reciprocal axes of the conventional cell.", "The remaining notes are on the crystal's structure and ground state.", "Without a U, r²SCAN can turn an insulating sulfide or selenide with moments into a metal, as r²SCAN did GaV₄S₈ in our tests, though most such metals had no gap in HSE06 either.", "r²SCAN can give a metal moments that are too large, or that the real one lacks, and can choose the wrong order."], "caution": "The crystal's structure or ground state is in some doubt; see the notes after the results.", "values": {"conductivity_W_per_m_K": null}, "structure": {"cell": {"a": 5.976, "b": 3.658, "c": 7.672, "beta": 110.24}, "sites": [["Ag", "2a", 0, 0, 0], ["Mn", "2c", 0, 0, 0.5], ["S", "4i", 0.2463, 0, 0.3174]], "relaxed_in": "r²SCAN", "starting_structure": "a calculated one from the Alexandria database"}, "ground_state": {"method": "r²SCAN", "program": "our DFT code", "energy_above_hull_meV_per_atom": 28, "magnetic_order": "antiferromagnetic"}, "notes_on_the_results": {"notes": ["No conductivity was calculated, since the Boltzmann equation needs every phonon to be real.", "There are imaginary modes at 4 of the 6 wavevectors that were calculated. The lowest calculated mode is 22i cm⁻¹ at q = (1/2, 1/2, 1/2). It has 99% of its kinetic energy on Ag. Ag moves furthest. So in r²SCAN the crystal would distort at 0 K, but that functional can invent such a mode in a magnetic metal. In our test it gave a stable ferromagnet (hcp Co) a mode of about 250i cm⁻¹ in two codes, where PBEsol has a real one at 266 cm⁻¹. The interpolation between the waves goes down to 48i cm⁻¹, which may be its own error.", "The remaining notes are on the crystal's structure and ground state.", "The crystal's relaxation began in space group R-3m with 4 atoms in the primitive cell, and didn't keep that symmetry.", "The pattern of the opposed spins is in doubt, since the order that was lowest in rougher runs seems to lack a change of structure by which the ground state gained.", "Against the structure on which the magnetic orders were first compared, the lowest one's relaxation strains the crystal by up to 11.9% and shifts atoms by up to 0.22 Å."]}, "run_times": {"this_property": ["Our DFT code, r²SCAN single point, 74 runs (spin-polarised): from 22 s (8 atoms, 960 k-points) to 5.8 min (16 atoms, 1,080 k-points) on 16 vCPUs (AMD EPYC), summing to 2.6 h.", "phonopy, phonon spectrum and thermal properties from given force constants (4 atoms): 2 s on 4 vCPUs (AMD EPYC).", "phonopy, phonon density of states from given force constants (4 atoms): 1 s on 4 vCPUs (AMD EPYC).", "Together these used 41 vCPU-hours."]}}